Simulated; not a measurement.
{"property": "how strain changes a hop's barrier", "host": "θ-Al2O3", "formula": "Al2O3", "defect": "an interstitial Ca", "symbol": "Ca_i", "method": "Plane-wave PAW DFT, in a supercell of 190 sites with one k-point away from Γ, Gaussian smearing of 0.01 eV and no symmetry, at 0 K and without vibrations, dispersion or spin–orbit coupling. The starts are the lowest form and the highest saddle of the lowest path for long-range travel that a search with elastic bands had found in r²SCAN, without strain and with an older build. r²SCAN relaxed the atoms to 0.005 eV/Å without strain, and to 0.01 at each strain of the series. The saddle, to twice those forces, came from a minimum-mode search that tested its curvature and order once but not its ends, and was mostly followed by relaxations across that mode and our own Newton steps along it. HSE06 and PBEsol each moved the atoms again, without strain. Each method has its own lattice and elastic constants, and its cutoff's middle is 570 eV in r²SCAN, 510 eV in HSE06 and 510 eV in PBEsol. Each relaxed cell was searched for lower electronic states. A strained one starts from the unstrained structure and magnetic order, so another form may come lower under strain. Dipoles come from the stress less the perfect supercell's, averaged over the defect's own symmetry. Charged formation energies have Kumagai and Oba's correction, with r²SCAN's static permittivity and its slope in the strain. Their dipoles take the band edge's own slope, in place of the program's estimated offset. A barrier is a plain difference of energies.", "known_error": "This kind missed its check against measurements. The main methods missed five measured migration volumes, all small, by 93% of their mean size on average. Only one was in a host with a gap, germanium, where r²SCAN has the right sign but over twice the size. No saddle's anisotropy was checked. A migration volume can depend on the supercell's size, mostly in oxides and Ge. In r²SCAN a larger supercell changed 13 of 77 migration volumes by over 10% and 0.5 Å³, with a median of 19% among those. Ten of them were among the 32 in oxides, and two among the five in Ge.", "definitions": "Strain and stress are positive in tension. The conventional cell's a lies along x and its b in the plane of x and y, and tensors are listed as xx, yy, zz, yz, xz and xy. The elastic dipole is minus the formation energy's slope in the strain, with the atoms' chemical potentials fixed. The relaxation volume is that energy's slope in the pressure, where 1 Å³ is 6.24 meV/GPa. It's the crystal's change of volume at a fixed number of sites. An atom's listed neighbours are only its nearest, and may leave out bonds that are over about a tenth longer. A charged defect's values depend on where its electrons go, and have the Fermi level tied to the valence band's top unless they name the conduction band. Where a strain splits either edge, dipoles and slopes take its mean. The barrier is the saddle's energy over the lowest form's, which needn't lie beside it, and leaves out the defect's formation. The migration dipole is the saddle's less the mean over the lowest form's orientations, and a positive migration volume means that pressure raises the barrier. Under biaxial strain the crystal is a film on the named plane with a free face, and under uniaxial stress a bar along the named direction with free sides, both by linear elasticity.", "notes": ["This charge needn't be the stable one at a given Fermi level.", "The series changes the barrier by more than the margin at which the search met another form. No such rival was strained, so at the larger strains this needn't be the barrier to travel.", "Without strain, one such path runs only along one line, or any equivalent one, and the search found none as low that spreads further.", "At a biaxial strain of -2% in r²SCAN, the saddle may have changed its form, as an atom moved 0.47 Å.", "At a biaxial strain of -1% in r²SCAN, the saddle may have changed its form, as an atom moved 0.40 Å and its energy is 24 meV higher than the stresses account for."], "host_crystal": {"space_group": "C2/m", "a_b_c_Å": {"r²SCAN": [11.809, 2.91, 5.621], "HSE06": [11.802, 2.908, 5.615], "PBEsol": [11.814, 2.919, 5.635]}, "β_in_r²SCAN_degrees": 104.1, "volume_per_atom_Å3": {"r²SCAN": 9.37, "HSE06": 9.35, "PBEsol": 9.42}, "bulk_modulus_GPa": {"r²SCAN": 203, "HSE06": 203, "PBEsol": 190}, "elastic_constants_in_r²SCAN_GPa": {"C11": 298, "C12": 123, "C13": 147, "C15": -30, "C22": 428, "C23": 71, "C25": 16, "C33": 444, "C35": 17, "C44": 83, "C46": 23, "C55": 113, "C66": 133}, "band_gap_eV": {"r²SCAN": 5.57, "HSE06": 6.6, "PBEsol": 4.55}, "gap_under_pressure_meV_per_GPa": {"r²SCAN": 44.9, "HSE06": 45.4, "PBEsol": 44.9}}, "lowest_form": {"charge": 2, "net_spin_μB": 0, "structure_in_r²SCAN": {"point_group_within_0.1_Å": "m", "in_words": "One Ca has 3 O at 2.01 to 2.15 Å, 4 O at 2.36 to 2.56 Å and 1 Al at 2.62 Å, and lies 0.68 Å from a site of Al, which in the perfect crystal has 6 neighbours at a mean 1.93 Å. One Al lies between the sites, with 3 O at 1.76 to 1.82 Å, 2 O at 1.98 to 2.10 Å and 1 Al at 2.41 Å. One Al lies between the sites, with 4 O at 1.69 to 1.80 Å. A site of Al, which in the perfect crystal has 4 neighbours at a mean 1.76 Å, is empty, with 4 O at 1.72 to 1.85 Å from its middle. The host's other largest moves are O by 0.60 Å, Al by 0.33 Å, O by 0.32 Å and Al by 0.31 Å.", "nearest_atoms_Å": ["Al -1.79 -0.01 -0.82", "Al 0.39 0.00 0.93", "Ca 2.56 0.01 -0.53", "O -0.72 -0.01 2.21", "O 0.03 -0.01 -0.83", "O -2.15 1.43 0.13", "O -2.17 -1.45 0.11", "O 1.50 1.41 1.04", "O 1.51 -1.41 1.04", "O -3.65 -0.01 -1.50", "O 4.33 0.00 0.42", "O -1.62 -1.31 -2.46", "O 2.11 1.73 -1.73", "O 2.12 -1.72 -1.72", "Al -2.71 0.00 -3.05", "O 4.24 0.01 -2.38", "Al 5.01 1.54 0.54"]}, "Bader_charges_and_volumes_in_r²SCAN": "Ca +1.50 e and 9.8 Å³; Al +2.59 e and 3.1 Å³; Al +2.56 e and 3.4 Å³; the perfect host's Al +2.59 e and 3.3 Å³; the perfect host's O -1.73 e and 13.4 Å³", "elastic_dipole_eV": {"r²SCAN": [21.3, 15.8, 37.8, 0.0, 5.5, 0.0], "HSE06": [21.3, 15.5, 37.9, 0.0, 5.6, 0.0], "PBEsol": [17.7, 13.4, 36.1, 0.0, 4.6, 0.0]}, "relaxation_volume_Å3": {"r²SCAN": 19.0, "HSE06": 19.0, "PBEsol": 17.9}, "relaxation_volume_with_the_Fermi_level_at_the_conduction_band_Å3": {"r²SCAN": 33.4, "HSE06": 33.5, "PBEsol": 32.2}}, "saddle": {"charge": 2, "net_spin_μB": 0, "structure_in_r²SCAN": {"point_group_within_0.1_Å": "1", "in_words": "One Ca lies between the sites, with 6 O at 2.07 to 2.42 Å, 3 Al at 2.60 to 2.71 Å and 3 Al at 2.96 to 2.98 Å. One Al lies between the sites, with 4 O at 1.73 to 1.86 Å, 1 O at 2.04 Å and 1 Al at 2.40 Å. A site of Al, which in the perfect crystal has 4 neighbours at a mean 1.76 Å, is empty, with 1 O at 1.69 Å, 2 O at 1.85 Å and 1 O at 2.08 Å from its middle. The host's other largest moves are Al by 0.70 Å, Al by 0.39 Å and O by 0.31 Å.", "nearest_atoms_Å": ["Al 1.18 -0.48 -0.45", "Ca -1.14 0.78 0.09", "O 1.01 1.01 0.60", "O 1.01 -1.80 0.66", "O -0.25 -0.34 -1.48", "O 3.00 -0.33 -0.16", "O 1.83 -1.64 -2.00", "O -1.55 -0.34 1.78", "O -3.16 1.15 -0.19", "O -1.32 2.55 1.55", "Al 3.03 -0.29 -1.95", "O -0.25 2.52 -1.34", "Al 0.63 2.68 0.18", "Al -3.35 -0.38 1.14", "Al -3.24 2.65 1.01", "Al -1.54 1.12 3.01", "Al -0.03 1.14 -2.66"]}, "Bader_charges_and_volumes_in_r²SCAN": "Ca +1.49 e and 9.7 Å³; Al +2.58 e and 3.0 Å³", "elastic_dipole_eV": {"r²SCAN": [36.6, 16.6, 29.8, -1.5, -5.5, -0.2], "HSE06": [36.4, 16.1, 29.7, -1.4, -5.3, -0.1], "PBEsol": [31.7, 13.9, 29.2, -1.0, -4.7, 0.2]}, "relaxation_volume_Å3": {"r²SCAN": 22.4, "HSE06": 22.3, "PBEsol": 21.4}, "relaxation_volume_with_the_Fermi_level_at_the_conduction_band_Å3": {"r²SCAN": 36.8, "HSE06": 36.8, "PBEsol": 35.8}}, "hop": {"largest_moves_between_its_ends": "Al by (1.0, 0.1, -0.8) Å", "barrier_eV": {"r²SCAN": 0.94, "HSE06": 0.84, "PBEsol": 0.79}, "migration_dipole_eV": {"r²SCAN": [15.4, 0.9, -8.0, -1.5, -11.0, -0.2], "HSE06": [15.1, 0.6, -8.2, -1.4, -10.9, -0.1], "PBEsol": [14.0, 0.6, -6.9, -1.0, -9.3, 0.2]}, "migration_volume_Å3": {"r²SCAN": 3.4, "HSE06": 3.3, "PBEsol": 3.6}, "slopes_of_the_barrier": {"meV_per_%_of_biaxial_strain": {"(0 0 1)": {"r²SCAN": -180, "HSE06": -177, "PBEsol": -159}}, "meV_per_%_of_strain_under_uniaxial_stress": {"[1 0 0]": {"r²SCAN": -137, "HSE06": -138, "PBEsol": -126}}}, "classical_rates_with_an_assumed_prefactor_of_1e13_per_s": {"at_400_°C": {"log10_of_hops_per_s": {"r²SCAN": 5.9, "HSE06": 6.7, "PBEsol": 7.1}, "factor_at_1_GPa_of_pressure": {"r²SCAN": 0.69, "HSE06": 0.7, "PBEsol": 0.68}, "range_of_the_methods_in_decades": 1.1}}}, "agreement_of_the_methods": "Each of the defect's volumes and slopes has 3 methods. Of the 7 that aren't close to zero, they agree on every sign, and their range is a median 6% of the largest size.", "series_in_r²SCAN": {"hydrostatic_pressure": {"volume_change_%": [-1.5, 0.0, 1.5], "pressure_GPa": [3.14, 0.0, -2.97], "lowest_form": {"mean_distance_from_Ca_to_its_3_nearest_O_Å": [2.092, 2.101, 2.11]}, "saddle": {"mean_distance_from_Ca_to_its_5_nearest_O_Å": [2.147, 2.158, 2.169]}, "barrier_eV": [1.009, 0.942, 0.878]}, "biaxial_strain_on_(0 0 1)": {"strain_%": [-2.0, -1.0, 0.0, 1.0, 2.0], "stress_GPa": [-8.51, -4.3, 0.0, 4.27, 8.45], "volume_change_per_unit_strain": 1.5, "lowest_form": {"mean_distance_from_Ca_to_its_3_nearest_O_Å": [2.088, 2.093, 2.101, 2.111, 2.122]}, "saddle": {"mean_distance_from_Ca_to_its_5_nearest_O_Å": [2.146, 2.153, 2.158, 2.171, 2.186]}, "barrier_eV": [1.168, 1.083, 0.942, 0.759, 0.582]}, "uniaxial_stress_along_[1 0 0]": {"strain_%": [-1.0, 0.0, 1.0], "stress_GPa": [-2.09, 0.0, 2.14], "volume_change_per_unit_strain": 0.45, "lowest_form": {"mean_distance_from_Ca_to_its_3_nearest_O_Å": [2.099, 2.101, 2.103]}, "saddle": {"mean_distance_from_Ca_to_its_5_nearest_O_Å": [2.153, 2.158, 2.163]}, "barrier_eV": [1.081, 0.942, 0.807]}}, "run_times": ["r²SCAN relaxation and search for lower states of the perfect supercell, in the DFT code (190 atoms): 121 s on 8 vCPUs (AMD EPYC).", "r²SCAN relaxation and search for lower states, in the DFT code (191 atoms): 180 s on 8 vCPUs (AMD EPYC 9755).", "r²SCAN relaxations and searches for lower states under strain of the perfect supercell, in the DFT code, 3 runs (190 atoms): 175 to 450 s each on 8 vCPUs (AMD EPYC).", "r²SCAN relaxations and searches for lower states under strain, in the DFT code (191 atoms): 1,544 s on 8 vCPUs (Intel Xeon 6975P-C).", "r²SCAN saddle search and search for lower states, in the DFT code (191 atoms): 615 s on 8 vCPUs (AMD EPYC 9755).", "r²SCAN saddle searches and searches for lower states under strain, in the DFT code (191 atoms): 1,921 s on 8 vCPUs (AMD EPYC 9755).", "HSE06 relaxation and search for lower states of the perfect supercell, in the DFT code (190 atoms): 25 s on one H200.", "HSE06 relaxation and search for lower states, in the DFT code (191 atoms): 28 s on one H100.", "HSE06 saddle search and search for lower states, in the DFT code (191 atoms): 40 s on one H100.", "PBEsol relaxation and search for lower states of the perfect supercell, in the DFT code (190 atoms): 55 s on 8 vCPUs (AMD EPYC).", "PBEsol relaxation and search for lower states, in the DFT code (191 atoms): 99 s on 8 vCPUs (AMD EPYC 9755).", "PBEsol saddle search and search for lower states, in the DFT code (191 atoms): 110 s on 8 vCPUs (AMD EPYC 9755)."]}